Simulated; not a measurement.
{"formula": "La3RhIr", "space_group": "C2/m", "property": "orbital make-up of the electronic states", "method": {"name": "r²SCAN, with Löwdin's projections of the states", "program": "our DFT code", "known_error": "In our tests on 61 crystals, our DFT code and VASP agreed within 0.05 eV on a centre and 1 point on a share nine times in ten, but another choice of orbitals often changes a share by 10 to 60% of itself, and typically moves a centre by 0.1 eV, or by 0.3 for an early metal's d and 0.7 for a metal's p."}, "notes": ["Our DFT code projects the states on free atoms' orbitals, made orthogonal by Löwdin's method, and our own script averages over energy, so counts and shares are approximate.", "A shell's centre is the mean energy of the middle 80% of its filled states, over all its element's atoms, and its marks are the means around their 10% and 90% points. Its count includes its share of the bonds, so a formally empty shell has one too.", "Energies are from the Fermi level, and states are counted down to −12 eV, or −17 for La 5d. A shell may have gaps between its marks, so its centre is a mean and needn't be a level. Weight in a distant band can pull a mark far out, and the centre too.", "Densities of states are of both spins, and are converged to about 5%, except beside narrow peaks and in dips. Those at the Fermi level are averaged over about 0.1 eV, so beside a steep edge they take in its tail.", "The rest of the states lies in shells that aren't named, such as most elements' outer s, or in no orbital, as between the atoms. Most metals' empty p shells aren't projected on, so their neighbours' counts and shares take in part of that weight.", "The d shell of La is wide enough to take in part of the neighbours' states, so its weight in the filled states and at the Fermi level can be too high.", "The f shell of La is empty in the free atom, so its count is mixed in from other states, and its weight in the filled states and at the Fermi level depends much on the projection.", "These states are calculated without spin–orbit coupling, which would split Ir 5d."], "values": {"filled_shells": {"La 5d": {"electrons_per_atom": 2.0, "centre_eV": -2.16, "lower_mark_eV": -3.5, "upper_mark_eV": -0.3}, "La 4f": {"electrons_per_atom": 0.2, "centre_eV": -2.19, "lower_mark_eV": -3.2, "upper_mark_eV": -0.5}, "Rh 4d": {"electrons_per_atom": 8.4, "centre_eV": -2.47, "lower_mark_eV": -3.3, "upper_mark_eV": -1.8}, "Ir 5d": {"electrons_per_atom": 8.0, "centre_eV": -2.67, "lower_mark_eV": -3.4, "upper_mark_eV": -1.9}}, "states_at_the_fermi_level_per_eV_per_atom": 0.62, "mean_states_per_eV_per_atom_in_ranges_from_the_fermi_level": {"−1.5 to 0 eV": 0.53, "−0.3 to 0 eV": 0.71, "0 to 0.3 eV": 0.56, "0 to 1.5 eV": 1.11}, "shares_at_the_fermi_level_percent": {"La 5d": 61, "La 4f": 5, "Ir 5d": 5, "Rh 4d": 4, "the rest": 25}, "states_at_the_fermi_level_per_eV_per_atom_of_its_element": {"La 5d": 0.63, "La 4f": 0.056, "Rh 4d": 0.13, "Ir 5d": 0.15}}, "structure": {"cell": {"a": 14.938, "b": 4.294, "c": 9.748, "beta": 106.36}, "sites": [["La", "4i", 0.0337, 0, 0.3004], ["La", "4i", 0.3035, 0, 0.3673], ["La", "4i", 0.3557, 0, 0.9924], ["Rh", "4i", 0.338, 0, 0.6856], ["Ir", "4i", 0.1628, 0, 0.8148]], "relaxed_in": "r²SCAN", "starting_structure": "a calculated one from the Alexandria database"}, "ground_state": {"method": "r²SCAN", "program": "our DFT code", "energy_above_hull_meV_per_atom": 21, "magnetic_order": "none"}, "notes_on_the_results": {"notes": ["Within 1.5 eV of the Fermi level the density of states, per eV and atom and averaged over about 0.1 eV, is highest (1.65) at +1.35 eV. Within 1.5 eV of the Fermi level it is lowest (0.32) at −1.10 eV."]}, "run_times": {"this_property": ["Our DFT code, r²SCAN single point with density of states (10 atoms, 324 k-points, 1,792-point k-mesh for the density of states): 83 s on 16 vCPUs (AMD EPYC)."]}}